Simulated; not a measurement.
{"formula": "Ca3Pd4Sn7", "space_group": "C2/m", "property": "Bader charges", "method": {"name": "r²SCAN, with Bader's analysis of the density", "program": "our DFT code", "known_error": "In our tests on over 100 crystals, our DFT code's and VASP's mean charges of an element differed by 0.01 e in the median, and by about 0.3 e at most, in perchlorates, where our DFT code's match a calculation with all the electrons."}, "notes": ["Sites are numbered by element in the order of the structure's list, and are given only where an element's atoms differ by 0.05 e or more.", "A Bader charge is not an oxidation state: in a salt it's usually smaller, and in an alloy it also counts how the atoms share the space.", "Our own script averages the atoms' charges, and gives any maximum of the density on a bond between two like atoms of a non-metal or metalloid to those atoms.", "Electrons between the atoms, as in an electride, count as an atom's unless the density has a maximum there.", "The values leave out spin–orbit coupling."], "structure": {"cell": {"a": 16.943, "b": 4.502, "c": 10.153, "beta": 124.17}, "sites": [["Ca", "2a", 0, 0, 0], ["Ca", "4i", 0.3161, 0, 0.3125], ["Pd", "4i", 0.1247, 0, 0.8493], ["Pd", "4i", 0.3428, 0, 0.7209], ["Sn", "2c", 0, 0, 0.5], ["Sn", "4i", 0.1664, 0, 0.431], ["Sn", "4i", 0.3145, 0, 0.9542], ["Sn", "4i", 0.4963, 0, 0.2683]], "relaxed_in": "r²SCAN", "starting_structure": "a calculated one from the Alexandria database"}, "values": {"mean_charges_e": {"Ca": 1.41, "Pd": -0.98, "Sn": -0.04}, "charges_of_unlike_sites_e": {"Ca1": 1.46, "Ca2": 1.38, "Pd1": -0.93, "Pd2": -1.03, "Sn1": -0.22, "Sn2": -0.02, "Sn3": 0.02, "Sn4": -0.04}, "mean_basin_volumes_Å3": {"Ca": 14.6, "Pd": 24.3, "Sn": 25.6}}, "ground_state": {"method": "r²SCAN", "program": "our DFT code", "energy_above_hull_meV_per_atom": 48, "magnetic_order": "none"}, "run_times": {"this_property": ["Our DFT code, r²SCAN single point with Bader charges (14 atoms, 288 k-points): 28 s on 16 vCPUs (Intel Xeon)."]}}